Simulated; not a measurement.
{"formula": "LaPd7Cu5", "space_group": "Imm2", "property": "plasma frequency and Fermi velocity", "method": {"name": "r²SCAN", "program": "The DFT code and BoltzTraP2 26.3.1", "known_error": "In our tests on 28 metals, its plasma frequencies missed the measured ones by 13% in the median and were mostly too high, most of all in the magnets Fe and FeSn, at 1.7 and 2.6 times the measured."}, "notes": ["BoltzTraP2 interpolated the bands from 1245 irreducible k-points. The sums over the Fermi surface are at 300 K, without spin–orbit coupling. The plasma frequency is Drude's, unscreened. All electrons are taken to have one mean free path λ, which isn't calculated. Correlations that make electrons heavier are left out."], "values": {"plasma_frequency_eV": 3.65, "rms_fermi_velocity_1e5_m_per_s": 5.11, "resistivity_times_mean_free_path_1e-16_ohm_m2": 20.3, "lowest_plasma_frequency_eV": 3.4, "highest_plasma_frequency_eV": 4.09, "resistivity_times_mean_free_path_along_best_axis_1e-16_ohm_m2": 16.4, "resistivity_times_mean_free_path_along_worst_axis_1e-16_ohm_m2": 23.4}, "structure": {"cell": {"a": 4.999, "b": 8.738, "c": 8.884}, "sites": [["La", "2a", 0, 0, 0], ["Pd", "2a", 0, 0, 0.3464], ["Pd", "2a", 0, 0, 0.6502], ["Pd", "2b", 0, 0.5, 0.7241], ["Pd", "4d", 0, 0.2903, 0.4931], ["Pd", "4d", 0, 0.3457, 0.9989], ["Cu", "2b", 0, 0.5, 0.2613], ["Cu", "8e", 0.2493, 0.2538, 0.2463]], "relaxed_in": "r²SCAN", "starting_structure": "a calculated one from the Alexandria database"}, "ground_state": {"method": "r²SCAN", "program": "dft", "energy_above_hull_meV_per_atom": 1, "magnetic_order": "none"}, "notes_on_the_results": {"notes": ["The plasma frequency is 4.09 eV along a, 3.41 along c and 3.40 along b, with a root mean square of 3.65. On their own k-mesh, these sums have 0.29 states per eV and atom at the Fermi level.", "The resistivity times λ is 16.4 × 10⁻¹⁶ Ω m² along a, 22.6 along b and 23.4 along c, with a harmonic mean of 20.3."]}, "run_times": {"this_property": ["r²SCAN single point with band energies, 8 runs (13 atoms, 256 k-points): from 22 s (bands at 72 k-points) to 82 s (bands at 623 k-points) on 16 vCPUs (AMD EPYC), summing to 6.8 min.", "BoltzTraP2, band interpolation and Boltzmann transport, 4 runs (13 atoms, 5 bands): from 5 s (72 irreducible k-points) to 10 s (1,245 irreducible k-points) on 4 vCPUs (AMD EPYC), summing to 26 s.", "Together these used 1.8 vCPU-hours."]}}